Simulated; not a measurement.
{"formula": "K2CmF6", "space_group": "Immm", "property": "magnetic ground state among collinear orders", "method": {"name": "r²SCAN", "program": "dft", "known_error": "On compounds of Ce, Yb and the actinides in our tests, it told rightly whether a magnet has a net moment or is an antiferromagnet in 29 of 41, and gave moments to 30 of 43 that have no magnetic order."}, "notes": ["The moments are spins alone, and a site's is that within a sphere whose radius is about 0.4 of its atom's shortest bond.", "The values with spin–orbit coupling rest on a further run, with no atom moved and the spins started along c. All the others leave it out.", "Nearly all the compounds of Cm from which the hull is built are copies of like elements' compounds, so a missing competing phase is likelier than usual.", "A partly filled 5f shell has several states in r²SCAN, and a calculation can end in one that is up to 0.1 eV per atom above the lowest, with another gap and another ranking of the magnetic orders.", "The moments on curium are the spins alone, without the orbital moment, which opposes the spin and is usually as large or larger. The real moments on curium, and their order, may be quite different, or they may vanish.", "r²SCAN puts the filled 5f levels of curium too high and the empty ones too low, so the real gap may be much wider than r²SCAN's, as it was by 1.5 to 2 eV in our tests of three dioxides."], "caution": "Some of these results are doubtful; see the notes after them.", "structure": {"cell": {"a": 4.027, "b": 6.062, "c": 12.314}, "sites": [["K", "4i", 0, 0, 0.3328], ["Cm", "2a", 0, 0, 0], ["F", "4h", 0, 0.2963, 0.5], ["F", "8l", 0, 0.2177, 0.1413]], "relaxed_in": "r²SCAN", "starting_structure": "a calculated one, made by putting other elements into a structure from the Materials Project or the Crystallography Open Database, with its cell estimated from like compounds, by learned potentials and a fit to DFT's volumes"}, "values": {"magnetic_order": "ferromagnetic", "kind_of_order_is_decided_in_this_method": false, "net_moment_μB_per_formula_unit": 6.0, "magnetisation_T": 0.47, "site_moments_μB": {"Cm": 5.59}, "with_spin_orbit": {"sizes_of_spin_moments_μB": {"Cm": 5.38}, "net_spin_moment_μB_per_formula_unit": 5.83}, "without_it_on_the_same_k_points": {"sizes_of_spin_moments_μB": {"Cm": 5.59}, "net_spin_moment_μB_per_formula_unit": 6.0}, "list_of_orders": [{"order": "parallel spins", "energy_meV_per_magnetic_atom": 0}, {"order": "spins opposed in none of the Cm–Cm pairs at 4.03 Å, all at 6.06 Å and half at 7.15 Å", "energy_meV_per_magnetic_atom": 0.0}, {"order": "spins opposed in none of the Cm–Cm pairs at 4.03 Å, none at 6.06 Å and all at 7.15 Å", "energy_meV_per_magnetic_atom": 0.1}, {"order": "spins opposed in all of the Cm–Cm pairs at 4.03 Å, none at 6.06 Å and half at 7.15 Å", "energy_meV_per_magnetic_atom": 0.2}]}, "ground_state": {"method": "r²SCAN", "program": "dft", "energy_above_hull_meV_per_atom": 0}, "notes_on_the_results": {"notes": ["By their coarse meshes of k-points, the list's energies can be several meV off.", "The lowest orders that were compared lie within 1 meV per magnetic atom of each other, so in this method the crystal would order only below about 10 K, if at all, unless other pairs of spins couple more strongly.", "The magnetic order is undecided, since the lowest states are too close to rank with confidence. One of them has opposed spins and no net moment, and the values are for another.", "This is the lowest state found from five collinear starts. The list's distances and energies, per Cm, are from rougher runs with fewer k-points, on the structure relaxed from parallel spins. With the full k-points, and relaxed only where that promised a gain, the best other state lies within 0.1 meV per Cm of it. The gap depends on the order: in r²SCAN and on the same k-points, another state, with opposed spins and no net moment, has a gap that is 0.05 eV wider. In the rougher runs, an opposed order at +0.2 meV per Cm has a gap in r²SCAN that is 0.24 eV wider than parallel spins'. The list leaves out further states, from +0.3 up."]}}